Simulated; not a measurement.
{"fragment": "CoO(Me-amd)", "formula": "CoC4H9N2O", "abbreviations": {"Me-amd": "N,N'-dimethylacetamidinate, C4H9N2"}, "face": "Co(0001)", "about": "Part of a network of reactions for the thermal atomic layer deposition of Co on itself. The slab was cut from the crystal at rev-vdW-DF2's lattice (a = 2.478, c = 4.003 Å), and is 6.0 Å thick, with its lowest 50% of atoms held. It's a magnet in rev-vdW-DF2, with up to 1.7 μB on an atom, and the learned potentials that proposed its structures take no spin. In rev-vdW-DF2's tests of this slab with Cl, CO and an adatom, a finer k-mesh than the energies' moved an energy of adsorption by up to 0.02 eV (1.2%), a wider cell (where the site was the same) by 0.01 eV (0.7%), and more held layers by 0.02 eV (0.9%), where the percentages are of those energies' mean size. r²SCAN+rVV10 makes the clean slab a stronger magnet than rev-vdW-DF2 does (1.80 μB an atom against 1.67), and can stand apart on it: counted from CH₄ and H₂, it puts a C atom 0.67 eV higher, against at most 0.13 on the pure metals without spin.", "method": "Plane-wave PAW DFT. rev-vdW-DF2 made the structures and vibrations, from starts that learned potentials proposed, and r²SCAN+rVV10, optB88-vdW and RPBE are single points on those structures. optB88-vdW is close kin to rev-vdW-DF2, so their agreement shows little, and RPBE has no dispersion, so it binds large fragments too weakly. A star marks what is adsorbed. Each fragment is alone in its cell on a clean face, where a film that grows is crowded and rough. Energies are electronic, with no zero-point energy unless they say so. The slab is Co64, with its lowest 32 atoms held, in a cell of 0.85 nm² by 25 Å, with a dipole correction. Its k-mesh is 2×2 shifted for structures and 3×3 shifted for energies, which are extrapolated from a Gaussian smearing of 0.2 eV. Each energy had a search for lower electronic states. rev-vdW-DF2's also tested for a magnet, and the other methods have spin only where it found one. Free molecules and solids were relaxed in rev-vdW-DF2 too, in cells and meshes of their own, and each method has one cutoff for them and the slab. Atoms count as bonded within 1.22 times the sum of their covalent radii plus 0.1 Å, and hollows of different stacking aren't told apart. Wavenumbers are with the slab held still, so by the reduced mass the stretch of a bond to one of its atoms is too low, by up to about half where that atom is much the lighter.", "search": "The learned potential PET-MAD relaxed 112 starts, which were made by docking it at random sites. It then tried 96 changes to the lowest. Another learned potential relaxed 144 more starts. DFT relaxed 5 of the proposed structures.", "known_errors": ["Against 9 binding energies of H, O and small molecules on Ru, Rh and Ir, derived from measurements, the mean absolute error was 0.33 eV (29% of the mean size) in rev-vdW-DF2, 0.49 (43%) in r²SCAN+rVV10, 0.33 (29%) in optB88-vdW and 0.29 (25%) in RPBE. In rev-vdW-DF2, all of them were too strong. RPBE's error is mostly that of NH₃ and two alkanes, which it binds too weakly or not at all. In rev-vdW-DF2, 7 differences between them of over 0.2 eV (0.61 on average) were 25% off, and 100% had the right sign. So rev-vdW-DF2 missed our pass mark (0.2 eV and 25%, with differences under 50% off and 85% right in sign). Trends between faces are barely tested. No measured case had a halogen, a precursor or a large ligand, or was on Mo or a compound.", "In all 26 whole reactions that were checked against tabulated enthalpies (of metal halides, carbonyls and RuO₄), all four methods put the way from the gaseous precursor to the film too far uphill, by a mean 1.6 to 1.9 eV a molecule (47% to 57% of the mean size). Their spread doesn't show this error, and how it's shared among the steps is unknown.", "A random 75 early fragments were searched again, about three times as hard and from another seed. In rev-vdW-DF2 that found a state over 0.1 eV lower (3% of a mean formation energy) in 6 of them, by at most 0.8 eV. The larger ones among them had had about 50 to 65 starts on PET-MAD, where later ones have 112."], "first_starts_that_became_something_else_on_PET-MAD": {"CoO(CH3NC(CH2)NCH3)* + H*": 1}, "formation_energy_eV": {"reaction": "Co(solid) + 4 CH4(g) + 2 NH3(g) + H2O(g) → CoO(Me-amd)* + 7.5 H2(g)", "rev-vdW-DF2": 3.66, "r²SCAN+rVV10": 3.82, "optB88-vdW": 3.41, "RPBE": 6.41, "range": "3.00 eV, 69% of their mean size (0.41 eV without RPBE)", "signs": "agree"}, "in_rev-vdW-DF2": {"bonded": "Co to 4 Co; N to 2 Co; O to 3 Co", "bonds_to_the_slab_Å": {"Co1–Co(s)": [2.22, 2.35, 2.64, 2.8], "N12–Co(s)": [2.0, 2.04], "O17–Co(s)": [1.92, 1.92, 2.07]}, "own_bonds_Å": {"Co1–N6": 1.9, "C2–N6": 1.47, "N6–C7": 1.32, "C7–C8": 1.51, "C7–N12": 1.41, "N12–C13": 1.48, "Co1–O17": 1.88}, "bader_charge_e": -1.01, "bader_charges_e": {"Co1": 0.52, "C2": 0.3, "N6": -1.12, "C7": 0.9, "C8": 0.01, "N12": -1.05, "C13": 0.3, "O17": -1.03}, "work_function_eV": {"clean": 5.21, "with_it": 3.62}, "d_band_centre_of_the_bonded_atoms_when_clean_eV": -1.39, "moment_of_the_cell_μB": {"clean": 106.89, "with_it": 108.17}, "largest_move_of_a_slab_atom_Å": 0.2, "wavenumbers_cm-1": "65 82 102 124 134 156 165 181 199 213 244 250 264 311 324 340 372 397 456 530 547 621 792 938 974 1001 1058 1063 1073 1097 1128 1245 1342 1373 1377 1394 1407 1418 1429 1435 1438 1489 2836 2896 2910 2921 2949 2971 2988 3022 3037", "poses_and_their_eV_above_it_on_the_structures_mesh": [["Co to 4 Co; C to 1 Co; N to 2 Co; O to 3 Co", 0.0], ["Co to 4 Co; N to 2 Co; O to 3 Co", 0.0], ["Co to 3 Co; N to 1 Co (×2); O to 3 Co", 0.02], ["Co to 3 Co; N to 1 Co; C to 1 Co; N to 2 Co; O to 3 Co", 0.21], ["Co to 3 Co; N to 1 Co (×2); C to 1 Co; O to 3 Co", 0.52]], "structure_Å": "Co1 0.00 0.00 1.81; C2 1.51 1.79 3.42; H3 1.87 1.65 4.45; H4 2.10 2.59 2.93; H5 0.46 2.10 3.44; N6 1.62 0.54 2.65; C7 2.80 -0.03 2.54; C8 3.99 0.43 3.35; H9 4.88 -0.13 3.07; H10 3.80 0.31 4.43; H11 4.19 1.50 3.17; N12 2.92 -1.20 1.77; C13 3.08 -2.36 2.68; H14 2.20 -2.46 3.33; H15 3.99 -2.27 3.30; H16 3.18 -3.30 2.10; O17 -1.78 -0.43 1.36; Co(s) -0.75 -1.29 -0.01; Co(s) -1.97 1.01 0.10; Co(s) 1.69 -1.22 0.19; Co(s) 0.55 1.06 -0.06; Co(s) 4.16 -1.16 0.14; Co(s) -3.25 -1.18 0.11"}, "run_times": ["a search for a fragment's poses with the learned potential PET-MAD (81 atoms): 1,386 s on 16 vCPUs (Intel Xeon).", "relaxations with a learned potential, and not DFT (81 atoms): 27 s on one shared H100.", "rev-vdW-DF2 relaxation of a slab, 6 runs (64 to 81 atoms): 82 to 448 s each on 16 vCPUs (AMD EPYC, Intel Xeon).", "rev-vdW-DF2 single point on a slab, with a search for lower electronic states, 4 runs (64 to 81 atoms): 125 to 431 s each on 16 vCPUs (AMD EPYC, Intel Xeon).", "r²SCAN+rVV10 single point on a slab, with a search for lower electronic states, 2 runs (64 to 81 atoms): 301 to 550 s each on 16 vCPUs (AMD EPYC).", "optB88-vdW single point on a slab, with a search for lower electronic states, 2 runs (64 to 81 atoms): 136 to 237 s each on 16 vCPUs (AMD EPYC).", "RPBE single point on a slab, with a search for lower electronic states, 2 runs (64 to 81 atoms): 103 to 165 s each on 16 vCPUs (AMD EPYC).", "rev-vdW-DF2 force constants of an adsorbate by finite differences in the DFT code, 3 runs (81 atoms): 556 to 2,572 s each on 16 vCPUs (AMD EPYC, Intel Xeon)."]}